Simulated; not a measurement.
{"material": "amorphous Ta₀.₅Y₀.₅O₁.₂₂N₀.₅₂ on GaN", "family": "amorphous insulators on GaN and silicon carbide", "design": {"channel": "GaN", "host": "Ta", "guest": "Y", "share": 0.5, "nitrogen": 0.3}, "what": "one cell of amorphous Ta₀.₅Y₀.₅O₁.₂₂N₀.₅₂", "formula": "Ta19Y19N20O46", "method": "Quenched from the melt with the learned potential PET-MAD, which also gave the vibrations, and relaxed with its cell in r²SCAN (our DFT code). The gap with vibrations is from one snapshot, so its difference from the gap at rest is noisy. A gap is at Γ. It passes over one filled level for every 20 anions, and up to as many empty ones that are spread over fewer than ten atoms. The optical permittivity is from r²SCAN in VASP.", "check_against_measurements": {"summary": "Barriers for holes were compared with 18 photoemission values from three groups, mostly of simple oxides on GaN. A change of insulator within one group's values was 0.63 eV off, against 1.03 eV for predicting no change, but among the metal oxides alone it was hardly better than predicting no change. Barriers for electrons failed the same check (1.6 eV off, no better than no change), and oxynitrides, the interface's own dipole and the other properties are unchecked.", "properties": {"barrier for holes": {"bar": "missed, with an error in a change of 0.63 eV, where 0.5 was allowed and predicting no change gives 1.03", "least_change_taken_as_resolved": "0.65 eV"}}, "failed": {"barrier for electrons": "an error in a change of 1.63 eV, against a bar of 0.50 and 1.60 for predicting no change"}}, "known_limit": "Against 12 measured cases on GaN and SiC, ten of this method's conduction edges were within about 0.8 eV, as often high as low. MgO's was about 3 eV too low, and that of an oxide of Al and Ti 1.5 eV too high. So a change in the barrier for electrons between insulators was no better than predicting none.", "caveats": ["By our own rule, a cell is partly crystallised if its cations' strongest Bragg peak is over half a perfect crystal's. Glassy ones have 0.15 to 0.4 of it, and some lie between.", "The hybrid's gaps of these glasses can miss those of real films by about 2 eV either way. Silica's is 9.9 eV against a measured 8.9 (Afanas'ev and Stesmans, 2000), and MgO's barriers on GaN are 2.3 eV for holes and 0.1 for electrons, against a measured 1.2 and 2.8 (Supardan and colleagues, 2019)."], "quench_ps": 14.4, "partly_crystallised": false, "density_g_cm3": 6.999, "optical_permittivity_zz": 4.979, "gap_ev": {"r2scan": 2.925, "hse06": 3.714, "dielectric_dependent_pbe0": 4.09, "dielectric_dependent_pbe0_with_vibrations": 3.971}, "cations": {"Ta": {"anions_around": 5.316, "median_bond_angstrom": 1.983}, "Y": {"anions_around": 7.053, "median_bond_angstrom": 2.36}}, "largest_force_left_ev_angstrom": 0.044, "structure_from_learned_potential": {"lattice_angstrom": [[11.355, 0.0, 0.0], [0.0, 11.355, 0.0], [0.0, 0.0, 11.355]], "sites_fractional": [["O", 0.7219, 0.6146, 0.2173], ["Ta", 0.94, 0.0853, 0.2193], ["Ta", 0.4891, 0.2687, 0.8057], ["Ta", 0.1186, 0.6139, 0.1501], ["O", 0.5476, 0.9765, 0.9739], ["O", 0.202, 0.9626, 0.6205], ["O", 0.0052, 0.0848, 0.6849], ["Ta", 0.291, 0.3308, 0.5388], ["Ta", 0.0308, 0.2523, 0.7583], ["Y", 0.2712, 0.7616, 0.9202], ["O", 0.1648, 0.2407, 0.6259], ["N", 0.8891, 0.6959, 0.3815], ["Ta", 0.5845, 0.4667, 0.5412], ["Y", 0.8241, 0.6073, 0.0424], ["O", 0.8162, 0.0396, 0.3155], ["O", 0.7396, 0.3987, 0.2796], ["O", 0.642, 0.0263, 0.1723], ["O", 0.1229, 0.7888, 0.0633], ["Y", 0.231, 0.8928, 0.2094], ["O", 0.5335, 0.2683, 0.203], ["Y", 0.7701, 0.8686, 0.2248], ["Ta", 0.5587, 0.6007, 0.8305], ["O", 0.6741, 0.8133, 0.3847], ["O", 0.8731, 0.0111, 0.0567], ["N", 0.4786, 0.0019, 0.604], ["Y", 0.6882, 0.195, 0.3217], ["O", 0.9863, 0.5645, 0.6464], ["Y", 0.3447, 0.8781, 0.5139], ["O", 0.953, 0.5438, 0.195], ["Ta", 0.0152, 0.5742, 0.8293], ["N", 0.097, 0.0406, 0.1351], ["O", 0.09, 0.7386, 0.5322], ["Y", 0.7598, 0.7298, 0.528], ["N", 0.1879, 0.4725, 0.5275], ["O", 0.398, 0.3781, 0.8869], ["N", 0.8976, 0.2124, 0.8749], ["N", 0.3921, 0.0267, 0.2188], ["Ta", 0.0125, 0.9123, 0.0277], ["O", 0.8359, 0.8592, 0.6572], ["O", 0.3673, 0.8359, 0.0768], ["N", 0.2062, 0.4881, 0.2138], ["Y", 0.3104, 0.5817, 0.3616], ["Y", 0.1169, 0.3341, 0.2802], ["O", 0.0211, 0.171, 0.3387], ["O", 0.3512, 0.8862, 0.8001], ["N", 0.1534, 0.713, 0.288], ["Ta", 0.1744, 0.1539, 0.0338], ["O", 0.7045, 0.1032, 0.5119], ["O", 0.6284, 0.3227, 0.4841], ["Ta", 0.9273, 0.443, 0.5509], ["O", 0.6236, 0.563, 0.9777], ["N", 0.2985, 0.2339, 0.1143], ["Y", 0.1153, 0.0825, 0.4882], ["N", 0.7812, 0.5106, 0.5082], ["O", 0.165, 0.993, 0.9361], ["N", 0.1406, 0.6778, 0.7728], ["O", 0.5022, 0.1518, 0.396], ["N", 0.4189, 0.2621, 0.641], ["N", 0.5956, 0.4727, 0.716], ["Ta", 0.8379, 0.5339, 0.3209], ["N", 0.0771, 0.294, 0.0783], ["N", 0.0634, 0.4116, 0.8277], ["O", 0.2367, 0.5966, 0.02], ["O", 0.4213, 0.4534, 0.4954], ["O", 0.0148, 0.5934, 0.9952], ["Ta", 0.3925, 0.1898, 0.2566], ["Y", 0.2645, 0.0559, 0.7721], ["Y", 0.5979, 0.4464, 0.1521], ["Y", 0.5283, 0.9358, 0.7839], ["N", 0.4838, 0.5554, 0.26], ["O", 0.432, 0.1232, 0.8471], ["Ta", 0.5534, 0.6974, 0.3121], ["Y", 0.0345, 0.8747, 0.6702], ["O", 0.9876, 0.9338, 0.4818], ["Ta", 0.0208, 0.8058, 0.3707], ["O", 0.5866, 0.7945, 0.1691], ["Ta", 0.1762, 0.6244, 0.6106], ["O", 0.968, 0.4206, 0.389], ["N", 0.9761, 0.891, 0.2297], ["O", 0.319, 0.6877, 0.5617], ["Ta", 0.9158, 0.2945, 0.0228], ["O", 0.8484, 0.7938, 0.0386], ["O", 0.6199, 0.7487, 0.7799], ["Ta", 0.5454, 0.1474, 0.5592], ["N", 0.9, 0.3105, 0.6513], ["O", 0.4055, 0.6331, 0.8452], ["O", 0.9825, 0.8763, 0.8629], ["O", 0.6399, 0.2077, 0.7086], ["O", 0.587, 0.6273, 0.4775], ["O", 0.6248, 0.275, 0.9219], ["Y", 0.8075, 0.0776, 0.6686], ["O", 0.1741, 0.2104, 0.8675], ["O", 0.7221, 0.9978, 0.8252], ["O", 0.2115, 0.9456, 0.3902], ["Y", 0.2397, 0.4118, 0.9884], ["Y", 0.7991, 0.8206, 0.8456], ["Ta", 0.499, 0.9328, 0.1233], ["N", 0.8352, 0.213, 0.1443], ["N", 0.275, 0.2495, 0.3892], ["O", 0.8169, 0.4216, 0.9842], ["Y", 0.7543, 0.3579, 0.8003], ["O", 0.4091, 0.7694, 0.3517], ["O", 0.8483, 0.62, 0.8336], ["Y", 0.7037, 0.1005, 0.9964]]}, "structure_after_r2scan": {"lattice_angstrom": [[11.633, 0.025, 0.01], [0.025, 11.358, -0.391], [0.01, -0.391, 11.044]], "sites_fractional": [["O", 0.7169, 0.6144, 0.2206], ["Ta", 0.9442, 0.0832, 0.2202], ["Ta", 0.4914, 0.2668, 0.8183], ["Ta", 0.1109, 0.6148, 0.144], ["O", 0.5582, 0.9702, 0.9701], ["O", 0.2004, 0.9691, 0.6267], ["O", 0.0024, 0.0913, 0.6863], ["Ta", 0.2959, 0.3345, 0.5419], ["Ta", 0.0262, 0.2578, 0.7605], ["Y", 0.2814, 0.751, 0.9073], ["O", 0.161, 0.2555, 0.6303], ["N", 0.876, 0.7057, 0.3792], ["Ta", 0.587, 0.4693, 0.5336], ["Y", 0.8136, 0.6176, 0.0407], ["O", 0.8264, 0.0403, 0.32], ["O", 0.738, 0.4004, 0.2745], ["O", 0.6467, 0.0222, 0.1791], ["O", 0.1463, 0.7901, 0.0641], ["Y", 0.2523, 0.8849, 0.217], ["O", 0.5358, 0.26, 0.1991], ["Y", 0.7618, 0.866, 0.2339], ["Ta", 0.5714, 0.6092, 0.8202], ["O", 0.6611, 0.8171, 0.3919], ["O", 0.8951, 0.0066, 0.0408], ["N", 0.4842, 0.0019, 0.6017], ["Y", 0.6881, 0.1897, 0.3214], ["O", 0.9963, 0.5505, 0.6446], ["Y", 0.3448, 0.876, 0.5226], ["O", 0.9518, 0.5426, 0.1925], ["Ta", 0.0224, 0.5783, 0.8372], ["N", 0.1099, 0.0348, 0.1514], ["O", 0.071, 0.7376, 0.529], ["Y", 0.7455, 0.7395, 0.5338], ["N", 0.1925, 0.4668, 0.5019], ["O", 0.4054, 0.3793, 0.9091], ["N", 0.8919, 0.2211, 0.8807], ["N", 0.3993, 0.0271, 0.2091], ["Ta", 0.0355, 0.9094, 0.0303], ["O", 0.8434, 0.8723, 0.6507], ["O", 0.3791, 0.8287, 0.0663], ["N", 0.1991, 0.4871, 0.198], ["Y", 0.3154, 0.5766, 0.3521], ["Y", 0.1231, 0.3422, 0.302], ["O", 0.0234, 0.1775, 0.345], ["O", 0.357, 0.8815, 0.7876], ["N", 0.1499, 0.7158, 0.2887], ["Ta", 0.168, 0.1527, 0.0471], ["O", 0.7002, 0.1032, 0.512], ["O", 0.6349, 0.3218, 0.4811], ["Ta", 0.9076, 0.4415, 0.554], ["O", 0.6334, 0.5562, 0.9617], ["N", 0.2926, 0.2346, 0.1226], ["Y", 0.1271, 0.0893, 0.4876], ["N", 0.7737, 0.5229, 0.5072], ["O", 0.1636, 0.9921, 0.933], ["N", 0.1485, 0.669, 0.7644], ["O", 0.502, 0.1543, 0.3973], ["N", 0.4178, 0.2604, 0.652], ["N", 0.6011, 0.474, 0.709], ["Ta", 0.8338, 0.5352, 0.3175], ["N", 0.0636, 0.28, 0.0994], ["N", 0.0575, 0.4157, 0.849], ["O", 0.2082, 0.586, 0.9921], ["O", 0.4248, 0.4462, 0.4966], ["O", 0.9966, 0.6364, 0.0019], ["Ta", 0.3975, 0.1888, 0.2547], ["Y", 0.2735, 0.0578, 0.7821], ["Y", 0.6043, 0.4277, 0.1309], ["Y", 0.5329, 0.9328, 0.7779], ["N", 0.4854, 0.5463, 0.247], ["O", 0.4402, 0.1214, 0.8569], ["Ta", 0.55, 0.691, 0.3077], ["Y", 0.0343, 0.8859, 0.6691], ["O", 0.0041, 0.9405, 0.4692], ["Ta", 0.0105, 0.8019, 0.3618], ["O", 0.5814, 0.7903, 0.1723], ["Ta", 0.1625, 0.6223, 0.5942], ["O", 0.9588, 0.4234, 0.3915], ["N", 0.9701, 0.8788, 0.2117], ["O", 0.3013, 0.6864, 0.5447], ["Ta", 0.9081, 0.2952, 0.0406], ["O", 0.7756, 0.7988, 0.0326], ["O", 0.6347, 0.7503, 0.7583], ["Ta", 0.5446, 0.147, 0.562], ["N", 0.8936, 0.312, 0.6575], ["O", 0.42, 0.6329, 0.8368], ["O", 0.9892, 0.8509, 0.865], ["O", 0.6373, 0.2155, 0.717], ["O", 0.5775, 0.6302, 0.4756], ["O", 0.6252, 0.2823, 0.9421], ["Y", 0.807, 0.0865, 0.6691], ["O", 0.1685, 0.211, 0.8769], ["O", 0.7235, 0.0033, 0.8202], ["O", 0.2424, 0.9651, 0.3959], ["Y", 0.2352, 0.4007, 0.9898], ["Y", 0.8036, 0.8298, 0.8463], ["Ta", 0.5072, 0.9267, 0.1184], ["N", 0.8306, 0.2015, 0.1504], ["N", 0.279, 0.2442, 0.3929], ["O", 0.8058, 0.4221, 0.015], ["Y", 0.751, 0.3703, 0.8197], ["O", 0.4044, 0.7647, 0.3437], ["O", 0.8528, 0.602, 0.8289], ["Y", 0.7098, 0.0964, 0.0017]]}, "run_times": ["r²SCAN and HSE06 on the channel's crystal in our DFT code (4 atoms): 11 s on 16 vCPUs (Intel Xeon).", "melt, quench and vibrations of the glass with PET-MAD, 6 runs (104 atoms): 2,292 to 4,140 s each on 4 vCPUs (AMD EPYC).", "r²SCAN relaxation of the glass in our DFT code, 6 runs (104 atoms): 187 to 1,964 s each on 16 vCPUs (AMD EPYC, Intel Xeon).", "levels of the glass in our DFT code, once with HSE06 and twice with dielectric-dependent PBE0, 6 runs (104 atoms): 296 to 959 s each on 16 vCPUs (AMD EPYC, Intel Xeon).", "melt and quench of the insulator on the channel with PET-MAD, 10 runs (280 atoms): 1,404 to 2,167 s each on 16 vCPUs (AMD EPYC).", "r²SCAN relaxation of the stack in our DFT code, 10 runs (370 atoms): 346 to 1,649 s each on 16 vCPUs (AMD EPYC, Intel Xeon)."]}